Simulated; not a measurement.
{"formula": "Fe6Co", "space_group": "I4/mmm", "property": "magnetic moments under pressure", "method": {"name": "r²SCAN, from cells of slightly less and more volume with the shape and atoms relaxed, at 0 K", "program": "dft", "known_error": "In our tests of r²SCAN on three strongly magnetic metals, the net moment's fall with pressure was within 12% of the measured one in two of them, but three times too small in YFe₂, and in 29 crystals whose d ln m/d ln V was 1 or more, another meta-GGA found no magnetic order in half, and typically differed by a factor of two in the rest."}, "notes": ["The remaining notes are on the crystal's structure and ground state.", "r²SCAN puts the magnetic metals Cr, Fe and Co too low in energy beside many of their compounds, so one that has been made can seem unstable, most of all where that element is among its competing phases.", "r²SCAN can give a metal moments that are too large, or that the real one lacks, and can choose the wrong order."], "structure": {"cell": {"a": 2.841, "c": 20.128}, "sites": [["Fe", "4e", 0, 0, 0.1426], ["Fe", "4e", 0, 0, 0.286], ["Fe", "4e", 0, 0, 0.4305], ["Co", "2a", 0, 0, 0]], "relaxed_in": "r²SCAN", "starting_structure": "a calculated one from the Alexandria database"}, "values": {"log_moment_slope_with_log_volume": 0.52, "hydrostatic_bulk_modulus_GPa": 183}, "ground_state": {"method": "r²SCAN", "program": "dft", "energy_above_hull_meV_per_atom": 2, "magnetic_order": "ferromagnetic"}, "notes_on_the_results": {"notes": ["With 2% less and more volume (steps of 0.02 in ln V), and the shape and atoms relaxed, in the same magnetic order, the pressure changes by +3.88 and −3.44 GPa, which is a bulk modulus of 183 GPa. Each 1% of volume changes a by 0.31% and c by 0.38%.", "The integral of the spin density's size, which is 2.85 μB per atom, changes by −1.00% when squeezed and by +1.07% when stretched, so d ln m/d ln V is 0.52. The net moment changes by −0.134 and +0.155 μB per formula unit."]}, "run_times": {"this_property": ["r²SCAN relaxation in a fixed cell, 7 runs (7 atoms, 1,152 k-points, spin-polarised): from 12 s (2 steps) to 20 s (4 steps) on 16 vCPUs (AMD EPYC), summing to 1.9 min."]}}